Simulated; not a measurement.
{"formula": "Cu2CdSiTeSe3", "space_group": "Cm", "property": "point defect", "of": {"defect": "Se vacancy", "site": ["Se", "2a", 0.8913, 0, 0.7448]}, "method": {"name": "DD-RSH-CAM supercell at one k-point, with the atoms held where r²SCAN left them after a search in PBEsol, and corrected for its size", "program": "VASP 6.6.1, with our DFT code for the band gap and the permittivities, and pydefect 0.10.1 for the correction", "known_error": "Seven anion vacancies' levels were 0.2 eV from measured ones on average."}, "notes": ["The remaining notes are on the crystal's structure and ground state.", "r²SCAN puts Cu's and Ag's filled d levels too high, so such a compound's gap is typically 0.6 to 1.1 eV too narrow, and can close."], "values": {"host_band_gap_eV": 1.78, "stable_charges": [0], "transition_levels": []}, "structure": {"cell": {"a": 8.287, "b": 8.237, "c": 6.878, "beta": 126.03}, "sites": [["Cu", "4b", 0, 0.2373, 0], ["Cd", "2a", 0.4943, 0, 0.4776], ["Si", "2a", 0.9767, 0, 0.4798], ["Te", "2a", 0.3524, 0, 0.7599], ["Se", "2a", 0.8913, 0, 0.7448], ["Se", "4b", 0.3576, 0.2779, 0.2237]], "relaxed_in": "r²SCAN", "starting_structure": "a calculated one from the Open Quantum Materials Database"}, "ground_state": {"method": "r²SCAN", "program": "our DFT code", "energy_above_hull_meV_per_atom": 21, "magnetic_order": "none"}, "notes_on_the_results": {"notes": ["Charges from +2 to −2 were calculated, in a supercell of 48 atoms whose images lie 10.7 Å apart. There, at one mean-value k-point, away from Γ, VASP relaxed 14 defect structures with PBEsol, and then, with r²SCAN, the best at each charge that the defect held. A relaxation stops, often at its first step in the second functional, once it is predicted to gain under 4 meV more in the first or 8 meV in the second, and that gain is counted. One that runs out of steps may have up to 50 meV left. The size correction (after Kumagai and Oba) uses a static permittivity of 11.2 to 12.0 by axis. Of two sites it is on the one that is lowest at a charge of +2, by 0.01 eV in PBEsol. Its other charges were started only there, and on another site its levels may differ.", "VASP then ran DD-RSH-CAM on three of the defect's structures and on the perfect cell, with the atoms held. Those are the states that were stable in r²SCAN or might become so, and the hybrid hasn't tested any other charge. The valence-band top is the perfect cell's highest level, moved by r²SCAN's step from its k-point to the true top, and the gap of 1.8 eV is DD-RSH-CAM's by our DFT code. These values leave out spin–orbit coupling, which narrows the ground state's gap by 0.06 eV. DD-RSH-CAM's share of exact exchange falls from 100% at short range to 11% at long range, which is the inverse of the crystal's electronic permittivity, and is half way between at 0.4 Å. In our tests DD-RSH-CAM gives Cu₂O its measured gap, but makes those of CuCl, CuBr and CuI 0.5 to 0.8 eV too wide.", "The defect is neutral at every Fermi level, with no level found in the gap. No positive state was found to be stable in the gap. No negative state was found to be stable in the gap (though the crossing (0/−2) lies only 0.03 eV inside the conduction band).", "Counting from the valence-band top, the study from r²SCAN's energies, in HSE06's gap of 1.4 eV, has no level in the gap.", "At a charge of 0, its nearest Si (at first 2.31 Å away) moves about 0.2 Å inwards, its 2 nearest Cu (at first 2.42 Å away) move about 0.7 Å outwards, and its nearest Cd (at first 2.66 Å away) moves about 0.65 Å inwards."]}, "run_times": {"this_property": ["Our DFT code, r²SCAN DFPT permittivity and Born charges with their ground state (8 atoms, 200 k-points, further k-points of its own for the field's response): 1.9 min on 16 vCPUs (AMD EPYC).", "Our DFT code, RPA@r²SCAN dielectric matrix at one q-point with its ground state (8 atoms, 4 k-points, 792 empty bands, 150 eV screening cutoff): 29 s on 16 vCPUs (AMD EPYC).", "Our DFT code, DD-RSH-CAM single point (8 atoms, 75 k-points): 93 s on 16 vCPUs (AMD EPYC).", "Our DFT code, DD-RSH-CAM's screened stand-in single point with band energies (8 atoms, 75 k-points, bands at 3 k-points): 3.9 min on 16 vCPUs (Intel Xeon Platinum 8259CL).", "Our DFT code, r²SCAN single point (8 atoms, 60 k-points): 6 s on 4 vCPUs (AMD EPYC 9R45).", "Our DFT code, HSE06 single point with band energies (8 atoms, 75 k-points, bands at 3 k-points): 87 s on 16 vCPUs (Intel Xeon 6975P-C).", "Our DFT code, r²SCAN single point with band energies (8 atoms, 5×5×5 k-mesh, bands at 4 k-points): 13 s on 4 vCPUs (Intel Xeon 6975P-C).", "Our DFT code, r²SCAN DFPT Γ-point phonons, permittivity and Born charges with their ground state (8 atoms, 200 k-points, further k-points of its own for the field's response): 3.0 min on 16 vCPUs (AMD EPYC).", "pydefect, finite-size charge corrections, 14 runs: 2 to 5 s each on 4 vCPUs, summing to 39 s.", "Its runs, timed or not, include those on the perfect crystal, and the semilocal search for the defect's structures."]}}